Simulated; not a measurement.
{"formula": "Ag3SiF8", "space_group": "C222", "property": "magnetic ordering temperature, exchange couplings and magnons", "method": {"name": "r²SCAN linear response, with a classical Monte Carlo", "program": "The DFT code and UppASD 6.0.2"}, "notes": ["These values belong to the calculated collinear order, which may well not be the real one, and another order would have others.", "The spins are turned slightly, with all the electrons free to relax, and the energy is mapped on E = −Σ J e·e over pairs of unit vectors, so a positive J favours parallel spins.", "The model leaves out anisotropy, which can hold a collinear order against a small gain.", "The Curie–Weiss temperature is much rougher than an ordering temperature, and can have the wrong sign where couplings compete.", "A coupling's neighbours are the number of such pairs that an atom of its first site has, on average.", "An element's sites are numbered as they come in the structure.", "The remaining notes are on the crystal's structure and ground state.", "Without a U, r²SCAN can turn an insulating oxide or halide with moments into a metal.", "r²SCAN can give a metal moments that are too large, or that the real one lacks, and can choose the wrong order."], "caution": "Some of these results are doubtful; see the notes after them.", "structure": {"cell": {"a": 5.55, "b": 10.488, "c": 6.731}, "sites": [["Ag", "2a", 0, 0, 0], ["Ag", "4k", 0.25, 0.25, 0.7534], ["Si", "2d", 0, 0, 0.5], ["F", "4g", 0, 0.206, 0], ["F", "4h", 0, 0.1652, 0.5], ["F", "8l", 0.2143, 0.0032, 0.6771]], "relaxed_in": "r²SCAN", "starting_structure": "a calculated one from the Alexandria database"}, "values": {"curie_temperature_K": null, "mean_field_temperature_K": null, "curie_weiss_temperature_K": 137, "model_keeps_the_order": false, "magnon_bandwidth_meV": null, "mean_spins_with_what_they_induce_μB": {"Ag1": 0.29, "Ag2": 0.25, "F1": 0.1}, "chief_couplings": [{"pair": "Ag1–F1", "distance_Å": 2.16, "neighbours": 2, "J_meV": 23.6}, {"pair": "Ag1–F1", "distance_Å": 4.15, "neighbours": 4, "J_meV": -0.6}, {"pair": "Ag2–F1", "distance_Å": 2.21, "neighbours": 2, "J_meV": 24.7}, {"pair": "Ag2–F1", "distance_Å": 4.51, "neighbours": 2, "J_meV": 1.3}, {"pair": "F1–F1", "distance_Å": 2.92, "neighbours": 2, "J_meV": 2.5}, {"pair": "Ag1–Ag2", "distance_Å": 3.4, "neighbours": 4, "J_meV": -5.5}, {"pair": "Ag2–Ag2", "distance_Å": 4.33, "neighbours": 2, "J_meV": 16.5}, {"pair": "Ag2–Ag2", "distance_Å": 4.4, "neighbours": 2, "J_meV": 1.3}, {"pair": "Ag1–Ag1", "distance_Å": 6.73, "neighbours": 2, "J_meV": 2.2}]}, "ground_state": {"method": "r²SCAN", "program": "dft", "energy_above_hull_meV_per_atom": 63, "magnetic_order": "ferromagnetic", "kind_of_order_is_decided_in_this_method": false}, "notes_on_the_results": {"notes": ["No d or f shell in it has a moment of over 0.25 μB, so the model takes the atoms with the largest moments for its spins. Such moments needn't act as rigid spins, so its temperatures may be far off.", "An oxide or a halide without a gap is often a false metal, whose couplings can be far from the real crystal's.", "In this calculation it is a metal. Divalent silver is like divalent copper, for which KCuF₃ came out over four times too warm, and it has hardly been tested here.", "All of one atom's couplings add up to: Ag1 +28.8, Ag2 +64.2, F1 +76.7 meV. The model fades them out between 12 and 24 Å, and each sum is of the faded ones, though the chief couplings are given whole.", "Cooled in UppASD, the model ends in a spiral or canted state, 0.59 meV per spin below this order. That gain is 1.9% of the cooled state's energy. In that state the Ag2–Ag2 pairs at 4.40 Å that are parallel in this order have a mean cosine of −0.72, and the Ag2–Ag2 pairs at 8.72 Å that are parallel in this order have a mean cosine of −0.72.", "In a classical Monte Carlo (UppASD) the cooled state orders at 75 K, against 275 K in mean field. Since that state isn't the collinear order that was calculated, neither of its temperatures is given as a value. Moments this small change their size as they turn, which the model leaves out, so the temperatures may be wrong by a factor of two or more.", "The response is on a k-mesh of 600 points, with a smearing of 0.1 eV.", "A metal's distant couplings converge slowly. In our test on 142 metals of up to 16 atoms, by the force theorem, a k-mesh 1.5 times as fine, with the couplings faded out by 36 Å, changed the mean-field temperature by a median 1%. It changed those stiffnesses and magnon speeds that we would give as values by a median 3%, and one in ten by over 14%, and it reversed the order's stability against small turns in 9 of the metals.", "The remaining notes are on the crystal's structure and ground state.", "The magnetic order is undecided, since the lowest states are too close to rank with confidence.", "The ground state's Fermi level lies about 0.5 eV below a gap of about 2.1 eV, with 1 hole between them for every 12 atoms."]}, "run_times": {"this_property": ["r²SCAN single point (12 atoms, 72 k-points, spin-polarised, light settings): 18 s on 4 vCPUs (AMD EPYC).", "r²SCAN single point with exchange couplings (12 atoms, 600 k-points, spin-polarised): 12 min on 16 vCPUs (Intel Xeon).", "UppASD, classical Heisenberg Monte Carlo temperature scan with the model's ground state (5 spins and 3,685 couplings per cell, supercells of some thousands of spins): 6.0 min on 2 vCPUs (AMD EPYC).", "Together these used 3.4 vCPU-hours."]}}